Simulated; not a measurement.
{"formula": "ErH3", "space_group": "P-3c1", "property": "electric field gradients and quadrupole couplings", "method": {"name": "r²SCAN", "program": "our DFT code", "known_error": "In our tests on 74 crystals, 83 quadrupole couplings of various elements lay typically 10% from the measured ones, and within 25% four times in five, though small ones can be far off."}, "notes": ["The gradients are for atoms at rest. Vzz is the tensor's principal value of largest size. A coupling is the size of eQVzz/h, for the isotope's tabulated quadrupole moment Q (Stone, IAEA, INDC(NDS)-0833, 2021). A site's number counts its element's sites in the structure's order.", "In our tests on five metals of lanthanides with 4f in the core, each relaxed in both codes, our DFT code's and VASP's gradients at atoms other than the lanthanide and Pt differed by up to a quarter, and small ones and their asymmetries by more.", "Our tests had no ²H.", "Any hyperfine field from the 4f moments of Er is left out.", "The remaining notes are on the crystal's structure and ground state.", "Er is calculated as trivalent, with its 4f electrons held in the core, so their moment and levels are left out. Its PAW file is pslibrary's, regenerated with an added f projector that was set by agreement with VASP."], "caution": "Some of these results are doubtful; see the notes after them.", "structure": {"cell": {"a": 6.219, "c": 6.497}, "sites": [["Er", "6f", 0.3375, 0, 0.25], ["H", "2a", 0, 0, 0.25], ["H", "4d", "1/3", "2/3", 0.1876], ["H", "12g", 0.0321, 0.3529, 0.9095]], "relaxed_in": "r²SCAN", "starting_structure": "a calculated one from the Materials Project"}, "values": {"sites": {"Er": {"Vzz_1e21_V_per_m2": null}, "H1": {"Vzz_1e21_V_per_m2": -0.64, "asymmetry": 0.0, "Vzz_axis": "along c", "isotope": "2H", "quadrupole_coupling_size_MHz": 0.044, "highest_NQR_line_MHz": 0.033}, "H2": {"Vzz_1e21_V_per_m2": -0.59, "asymmetry": 0.0, "Vzz_axis": "along c", "isotope": "2H", "quadrupole_coupling_size_MHz": 0.041, "highest_NQR_line_MHz": 0.03}, "H3": {"Vzz_1e21_V_per_m2": -0.23, "asymmetry": 0.83, "Vzz_axis": "at 68° to the line to its nearest atom, an H", "isotope": "2H", "quadrupole_coupling_size_MHz": 0.016, "highest_NQR_line_MHz": 0.015}}}, "ground_state": {"method": "r²SCAN", "program": "our DFT code", "energy_above_hull_meV_per_atom": 0, "magnetic_order_without_4f_moments": "none"}, "notes_on_the_results": {"notes": ["In 10²¹ V/m², Vzz comes out as +8.08 (asymmetry 0.14) at Er. That isn't given as a value, since the 4f electrons are frozen as a round shell, which leaves out their own gradient.", "Where the asymmetry is near 1, Vzz's sign and axis say little.", "The remaining notes are on the crystal's structure and ground state.", "The ground state's bands, in r²SCAN, touch or overlap only slightly, and that functional can close a real gap."]}, "run_times": {"this_property": ["Our DFT code, r²SCAN single point with electric field gradients (24 atoms, 180 k-points): 5 s on 4 vCPUs (AMD EPYC)."]}}